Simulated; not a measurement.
{"formula": "Cs3GaPu2Br9", "space_group": "P-3m1", "property": "relaxed structure and formation energy", "method": {"name": "r²SCAN+rVV10", "program": "dft", "known_error": "On compounds of Pa to Cm in our tests, with or without rVV10, it missed over 50 measured formation enthalpies by 0.07 to 0.08 eV per atom and 147 volumes by 2.2% on average."}, "notes": ["A learned potential took the relaxation's first steps, and DFT finished it. No distortion of lower symmetry was looked for, except any that an order of spins or orbitals brings, so the crystal may be unstable against one.", "The values with spin–orbit coupling rest on a further run, with no atom moved and the spins started along c. All the others leave it out. With Pa to Cm we haven't tested the coupling's effect on the formation energy against measurement, and it can differ much between functionals and between programs.", "The hull is built from a list of measured and predicted phases of these elements, in the same method. Most of those were relaxed by a learned potential and then loosely by DFT, which in a few left the potential's cell as it was.", "In our tests the cohesive energies of Th to Cm missed by up to 1 eV per atom.", "The density takes Pu's mass number as 244.", "The states at the Fermi level are averaged over about 0.1 eV.", "A label such as Cs1 counts that element's sites, in the structure's order.", "Our list of phases has no other structure of this formula, so none was compared.", "A partly filled 5f shell has several states in r²SCAN, and a calculation can end in one that is up to 0.1 eV per atom above the lowest, with another gap and another ranking of the magnetic orders. In our tests, r²SCAN's volumes for metals with moments on plutonium ran from 6% too small to 10% too large.", "The moments on plutonium are the spins alone, without the orbital moment, which opposes the spin and is usually as large or larger. The real moments on plutonium, and their order, may be quite different, and in many such metals they vanish. With five 5f electrons plutonium's real moment is about 1 μB at most, and with six it is zero, so a larger spin here doesn't mean a larger real moment.", "Plutonium has no stable isotope, so this crystal is radioactive.", "Without a U, r²SCAN+rVV10 can turn an insulating oxide or halide with moments into a metal.", "r²SCAN+rVV10 can give a metal moments that are too large, or that the real one lacks, and can choose the wrong order."], "caution": "Some of these results are doubtful; see the notes after them.", "values": {"formation_energy_eV_per_atom": -1.789, "energy_above_hull_meV_per_atom": 107, "cohesive_energy_eV_per_atom": 3.53, "band_gap_eV": 0.0, "states_at_fermi_level_per_eV_per_atom": 0.39, "unenhanced_sommerfeld_coefficient_mJ_per_K2_per_mol_of_atoms": 0.91, "density_g_per_cm3": 4.69, "volume_Å3_per_atom": 39.52, "magnetic_order": "antiferromagnetic", "kind_of_order_is_decided_in_this_method": false, "net_moment_μB_per_formula_unit": 0.0, "formation_energy_with_spin_orbit_eV_per_atom": -1.758, "band_gap_with_spin_orbit_eV": 0.0, "states_at_fermi_level_with_spin_orbit_per_eV_per_atom": 0.45, "dimensions_of_bonding": 3, "is_polar": false, "nearest_neighbours_Å": {"Pu–Br": 2.86, "Ga–Br": 2.95, "Cs–Br": 4.03}, "neighbours": {"Cs1": "12 Br (6 at 4.07 and 6 at 4.11 Å) [CsBr₁₂ cuboctahedron]", "Cs2": "12 Br (3 at 4.03, 6 at 4.12 and 3 at 4.29 Å) [CsBr₁₂ cuboctahedron]", "Ga": "6 Br at 2.95 Å [GaBr₆ octahedron]", "Pu": "6 Br (3 at 2.86 and 3 at 2.93 Å) [PuBr₆ octahedron]", "Br1": "2 Pu at 2.93 Å (180° apart) and 4 Cs (2 at 4.11 and 2 at 4.29 Å)", "Br2": "1 Pu at 2.86 Å, 1 Ga at 2.95 Å and 4 Cs (1 at 4.03, 1 at 4.07 and 2 at 4.12 Å)"}, "lowest_mixture_of_other_formulas": [{"formula": "Cs3PuBr6", "space_group": "P2_1/c", "share_of_atoms": 0.533, "formation_energy_eV_per_atom": -2.055, "structure_is_by_analogy": true}, {"formula": "CsPu2Br7", "space_group": "Pnma", "share_of_atoms": 0.4, "formation_energy_eV_per_atom": -1.999, "structure_is_by_analogy": true}, {"formula": "Ga", "share_of_atoms": 0.067}], "energy_above_that_mixture_meV_per_atom": 107}, "structure": {"cell": {"a": 8.215, "c": 10.143}, "sites": [["Cs", "1a", 0, 0, 0], ["Cs", "2d", "1/3", "2/3", 0.3524], ["Ga", "1b", 0, 0, 0.5], ["Pu", "2d", "1/3", "2/3", 0.83], ["Br", "3e", 0.5, 0, 0], ["Br", "6i", 0.1667, 0.8333, 0.6733]], "relaxed_in": "r²SCAN+rVV10", "before_relaxation": {"source": "a calculated one from the Alexandria database", "space_group": "P-3m1", "cell": {"a": 8.351, "c": 10.322}, "sites": [["Cs", "1a", 0, 0, 0], ["Cs", "2d", "1/3", "2/3", 0.3587], ["Ga", "1b", 0, 0, 0.5], ["Pu", "2d", "1/3", "2/3", 0.8336], ["Br", "3e", 0.5, 0, 0], ["Br", "6i", 0.1693, 0.8307, 0.6753]]}}, "notes_on_the_results": {"notes": ["Through its 6 Br, Ga shares corners with 6 Pu. Through its 6 Br, Pu shares corners with 3 Ga and 3 Pu (Pu–Br–Pu 180°). That count leaves out Cs.", "The formation energy is relative to bcc Cs, α-Ga, distorted δ-Pu (not its usual form, antiferromagnetic in r²SCAN+rVV10, unlike the real metal) and solid Br₂.", "The magnetic order is undecided, since the lowest states are too close to rank with confidence.", "In its magnetic order, a distortion strains the crystal by up to 0.3% and shifts atoms by up to 0.03 Å, which is averaged out in the structure that is given.", "Any gap is under 0.05 eV. Its Fermi level lies about 0.1 eV above a gap of about 0.4 eV, with 2 electrons between them for every 30 atoms. DFT can miss strong correlation in the 5f bands of plutonium, so the real states at the Fermi level may be quite different."]}, "run_times": {"relaxation_and_ground_state": ["The learned potential PET-OMat, first guess at the structure, which DFT may not use (15 atoms): 10 s on 4 vCPUs (AMD EPYC).", "r²SCAN+rVV10 single point, 2 runs (15 atoms, spin-polarised): 92 s (36 k-points, light settings) and 5.1 min (18 k-points) on 4 vCPUs (Intel Xeon).", "r²SCAN+rVV10 single point, 13 runs (spin-polarised, light settings): from 45 s to 16 min (both of those: 30 atoms, 32 k-points) on 16 vCPUs, summing to 32 min.", "r²SCAN+rVV10 relaxation, 6 runs (spin-polarised): from 2.3 min (15 atoms, 144 k-points, 2 steps) to 42 min (15 atoms, 72 k-points, 25 steps) on 16 vCPUs (Intel Xeon), summing to 2.0 h.", "r²SCAN+rVV10 single point with band energies (30 atoms, 72 k-points, bands at 78 k-points, spin-polarised): 12 min on 16 vCPUs (Intel Xeon).", "r²SCAN+rVV10 single point with density of states (30 atoms, 24 k-points, 192-point k-mesh for the density of states, spin-polarised): 12 min on 16 vCPUs (Intel Xeon).", "r²SCAN+rVV10+SOC single point with density of states (30 atoms, 24 k-points, 192-point k-mesh for the density of states): 72 min on 16 vCPUs (Intel Xeon).", "Together these used 66 vCPU-hours."]}}